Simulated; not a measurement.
{"formula": "InCrTeO6", "space_group": "P-31c", "property": "band gap and magnetic moments under pressure", "method": {"name": "r²SCAN+U (U = 1 eV on Cr), from cells of slightly less and more volume with the shape and atoms relaxed, at 0 K", "program": "dft", "known_error": "In our tests of r²SCAN on nine mostly stiff crystals without moments, the gap's dE/d ln V was on average 1.0 eV from the measured one and its dE/dP 7 meV per GPa, though a soft crystal's error per GPa can be many times that, and those tests say nothing of a magnet's slopes."}, "notes": ["The slopes leave out spin–orbit coupling, which can change them.", "The remaining notes are on the crystal's structure and ground state.", "In our tests on oxides, the gap in r²SCAN with a U missed measured ones by 0.5 eV on average, and was about as often too wide as too narrow.", "r²SCAN+U can choose the wrong magnetic order, or give one to a crystal that really has none."], "structure": {"cell": {"a": 5.097, "c": 9.161}, "sites": [["In", "2b", 0, 0, 0], ["Cr", "2c", "1/3", "2/3", 0.25], ["Te", "2d", "2/3", "1/3", 0.25], ["O", "12i", 0.0077, 0.3594, 0.6351]], "relaxed_in": "r²SCAN+U (U = 1 eV on Cr)", "starting_structure": "a calculated one from the Open Quantum Materials Database"}, "values": {"gap_slope_with_pressure_meV_per_GPa": 35.5, "gap_slope_with_log_volume_eV": -6.06, "least_direct_gap_slope_with_log_volume_eV": -6.22, "log_moment_slope_with_log_volume": 0.11, "hydrostatic_bulk_modulus_GPa": 171}, "ground_state": {"method": "r²SCAN+U", "program": "dft", "energy_above_hull_meV_per_atom": 13, "band_gap_eV": 1.77, "band_gap_with_spin_orbit_eV": 1.77, "magnetic_order": "antiferromagnetic"}, "notes_on_the_results": {"notes": ["With 2% less and more volume (steps of 0.02 in ln V), and the shape and atoms relaxed, in the same magnetic order, the pressure changes by +3.58 and −3.25 GPa, which is a bulk modulus of 171 GPa. Each 1% of volume changes a by 0.23% and c by 0.54%.", "The r²SCAN+U gap changes by +121 meV when squeezed and by −121 meV when stretched, so dE/d ln V is −6.06 eV and dE/dP is 35.5 meV per GPa.", "The least direct gap changes by +124 meV when squeezed and by −125 meV when stretched, so its dE/d ln V is −6.22 eV and its dE/dP is 36.4 meV per GPa.", "The integral of the spin density's size, which is 0.35 μB per atom, changes by −0.22% when squeezed and by +0.22% when stretched, so d ln m/d ln V is 0.11."]}, "run_times": {"this_property": ["r²SCAN+U relaxation in a fixed cell, 7 runs (36 atoms, 90 k-points, spin-polarised): from 40 s (2 steps) to 70 s (5 steps) on 16 vCPUs (AMD EPYC), summing to 6.6 min.", "r²SCAN+U single point with band energies, 3 runs (36 atoms, 90 k-points, bands at 57 k-points, spin-polarised): 55 s to 2.0 min each on 16 vCPUs (AMD EPYC), summing to 3.9 min.", "Together these used 2.8 vCPU-hours."]}}